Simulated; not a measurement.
{"formula": "Hf2Cr3Al", "space_group": "R-3m", "property": "plasma frequency and Fermi velocity", "method": {"name": "r²SCAN", "program": "The DFT code and BoltzTraP2 26.3.1", "known_error": "In our tests on 28 metals, its plasma frequencies missed the measured ones by 13% in the median and were mostly too high, most of all in the magnets Fe and FeSn, at 1.7 and 2.6 times the measured."}, "notes": ["BoltzTraP2 interpolated the bands from 763 irreducible k-points. The sums over the Fermi surface are at 300 K, without spin–orbit coupling, averaged over magnetic domains. The plasma frequency is Drude's, unscreened. All electrons are taken to have one mean free path λ, which isn't calculated. Correlations that make electrons heavier are left out.", "These are the figures of the magnetic order that is given, and can change much with that order.", "The remaining notes are on the crystal's structure and ground state.", "r²SCAN puts the magnetic metals Cr, Fe and Co too low in energy beside many of their compounds, so one that has been made can seem unstable, most of all where that element is among its competing phases.", "A non-collinear magnetic order, of which none was calculated, may be lower.", "r²SCAN can give a metal moments that are too large, or that the real one lacks, and can choose the wrong order.", "r²SCAN's large moments on Cr made several metals' volumes over 5% too large in our tests."], "caution": "The crystal's structure or ground state is in some doubt; see the notes after the results.", "values": {"plasma_frequency_eV": 1.6, "rms_fermi_velocity_1e5_m_per_s": 1.45, "resistivity_times_mean_free_path_1e-16_ohm_m2": 29.9, "lowest_plasma_frequency_eV": 1.48, "highest_plasma_frequency_eV": 1.81, "resistivity_times_mean_free_path_along_best_axis_1e-16_ohm_m2": 23.3, "resistivity_times_mean_free_path_along_worst_axis_1e-16_ohm_m2": 34.9}, "structure": {"cell": {"a": 5.195, "c": 12.933}, "sites": [["Hf", "6c", 0, 0, 0.3787], ["Cr", "9d", 0.5, 0, 0.5], ["Al", "3a", 0, 0, 0]], "relaxed_in": "r²SCAN", "starting_structure": "a calculated one from the Alexandria database"}, "ground_state": {"method": "r²SCAN", "program": "dft", "energy_above_hull_meV_per_atom": 115, "magnetic_order": "antiferromagnetic"}, "notes_on_the_results": {"notes": ["The plasma frequency is 1.48 eV in the ab plane and 1.81 along c, with a root mean square of 1.60. On their own k-mesh, these sums have 0.78 states per eV and atom at the Fermi level.", "The resistivity times λ is 34.9 × 10⁻¹⁶ Ω m² in the ab plane and 23.3 along c, with a harmonic mean of 29.9.", "The remaining notes are on the crystal's structure and ground state.", "In its magnetic order, a distortion strains the crystal by up to 1.8% and shifts atoms by up to 0.08 Å, which is averaged out in the structure that is given."]}, "run_times": {"this_property": ["r²SCAN single point with band energies, 6 runs (12 atoms, 480 k-points, spin-polarised): from 55 s (bands at 112 k-points) to 2.1 min (bands at 382 k-points) on 16 vCPUs (AMD EPYC), summing to 9.7 min.", "BoltzTraP2, band interpolation and Boltzmann transport, 3 runs (12 atoms, 16 bands): from 5 s (112 irreducible k-points) to 7 s (763 irreducible k-points) on 4 vCPUs (AMD EPYC), summing to 18 s.", "Together these used 2.6 vCPU-hours."]}}